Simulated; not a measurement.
{"formula": "SrBi2Nb2O9", "space_group": "Cmc2_1", "property": "point defect", "of": {"defect": "F on O's site", "site": ["O", "4a", 0, 0.297, 0.4636]}, "method": {"name": "r²SCAN supercell at one k-point, searched from several starting structures in PBEsol, relaxed in VASP, given its energies by single points in our DFT code, corrected for its size, and set against HSE06's band edges", "program": "VASP 6.6.1 for the supercells' structures, with our DFT code for their energies, our DFT code for the band edges and the permittivity, and pydefect 0.10.1 for the correction", "known_error": "Twenty donors' levels were 0.15 eV from measured ones on average, but the seven deeper than 0.1 eV were 0.4 off and the worst 1.4; formation energies were 0.5 eV off for Schottky and Frenkel pairs, nearly all in halides, and a like calculation of neutral oxygen vacancies was 0.8 eV off. All those tests but the oxygen vacancies' had VASP's energies for the supercells, and not our DFT code's. The cells weren't relaxed again in our DFT code, which would usually change the energies only slightly."}, "notes": ["Only the nearest neighbours are listed, so longer bonds may be left out. In such a compound of Bi and Nb, HSE06's gap may be too wide as well as too narrow, and the levels' depths err with it. The edges' error also passes into the formation energies of charged states, and of those with a shallow or localised carrier."], "caution": "Some of these results are doubtful; see the notes after them.", "structure": {"cell": {"a": 24.981, "b": 5.573, "c": 5.591}, "sites": [["Sr", "4a", 0, 0.25, 0], ["Bi", "8b", 0.1998, 0.2188, 0.078], ["Nb", "8b", 0.0835, 0.2504, 0.4966], ["O", "4a", 0, 0.297, 0.4636], ["O", "8b", 0.0675, 0.0188, 0.7378], ["O", "8b", 0.0847, 0.4754, 0.1987], ["O", "8b", 0.1567, 0.1833, 0.4613], ["O", "8b", 0.2501, 0.479, 0.2829]], "relaxed_in": "r²SCAN", "starting_structure": "a calculated one from the Materials Project"}, "values": {"host_band_gap_eV": 3.64, "stable_charges": [1, 0], "further_charges_may_be_stable": true, "transition_levels": [{"charges": "+1/0", "above_valence_band_eV": 3.44, "below_conduction_band_eV": 0.2}], "formation_energy_with_fermi_level_at_valence_band_top_eV": {"+1": -2.55, "0": 0.9}, "formation_energy_with_fermi_level_in_mid_gap_eV": -0.73, "growth_for_these_energies": {"favours_the_defect": "most", "chemical_potentials_from_elements_at_0_K_eV": {"F": -3.84, "O": -2.25}, "in_equilibrium_with": ["elemental Bi", "solid SrF₂ from the Materials Project", "solid BiNbO₄ from the Materials Project", "solid SrNb₂O₆ from the Materials Project"]}, "unpaired_electrons": {"+1": 0, "0": 1}}, "ground_state": {"method": "r²SCAN", "program": "our DFT code", "energy_above_hull_meV_per_atom": 0, "magnetic_order": "none"}, "notes_on_the_results": {"notes": ["Charges from +1 to −1 were calculated, in a supercell of 112 atoms whose images lie 11.2 Å apart. There, at one mean-value k-point, away from Γ, VASP relaxed twelve defect structures with PBEsol, and then, with r²SCAN, the best at each charge that the defect held. A relaxation stops, often at its first step in the second functional, once it is predicted to gain under 4 meV more in the first or 8 meV in the second, and that gain is counted. One that runs out of steps may have up to 50 meV left. The size correction (after Kumagai and Oba) uses a static permittivity of 49 to 185 by axis. Of three sites it is on the one that is lowest at a charge of +1, by 0.22 and 0.57 eV in PBEsol. Its other charges were started only there, and on another site its levels may differ. Of the five sites that O has, only three were calculated.", "Aligned by the mean electrostatic potential, HSE06's valence-band top lies 0.58 eV below r²SCAN's, and its conduction-band bottom 0.26 eV above r²SCAN's, whose gap is 2.80 eV with the supercell's settings. These values leave out spin–orbit coupling, which widens the ground state's gap by 0.02 eV. Unless it is said below, a deep level stays put while those edges move, so its depth changes by that edge's shift.", "The formation energies and levels are from single points in our DFT code with r²SCAN, at the same k-point, on the structures that VASP relaxed: the perfect cell's and the defect's at charges of +1 and 0, and also as the trapped electron distorts it. The elements' energies are our DFT code's too, as the chemical potentials are. The structures, the spins, the orbitals that decide which states count and the relaxation that follows a capture are VASP's. So are r²SCAN's own gap and band edges above.", "At a charge of 0 the electron has a wide orbital made of the band's own states, so that electron's energy is counted from the conduction-band bottom, and moves with it from r²SCAN to HSE06.", "At a charge of +1, it has 2 Nb at 2.33 Å, 4 Sr at 2.50 to 3.13 Å and 8 O at 2.73 to 2.77 Å, where O had 2 Nb at 2.11 Å, 4 Sr at 2.53 to 3.05 Å and 8 O at 2.74 to 2.80 Å. At a charge of 0, with one unpaired electron and 88% of the atoms' spin on eight Nb, it has 2 Nb at 2.30 to 2.35 Å, 4 Sr at 2.50 to 3.11 Å and 8 O at 2.70 to 2.78 Å, where O had 2 Nb at 2.11 Å, 4 Sr at 2.53 to 3.05 Å and 8 O at 2.74 to 2.80 Å.", "The following capture's numbers are only for information, and aren't settled, since a carrier has a wide orbital, which so small a cell confines. At a charge of 0 the defect can capture a hole from the valence-band top, which frees 3.44 eV. The atoms then move, by 3.3 amu^½ Å in mass-weighted distance, and give 0.47 eV to phonons, so the emission peaks at 2.97 eV. Of that relaxation, 0.22 eV is the correction for the cell's size, mostly for the ions' polarisation beyond it. The motion and its forces are only those within the cell. By the forces that set off that motion, the phonons' mean energy is 44 meV, and so the Huang–Rhys factor is 11. That makes the band 0.34 eV wide at half its height in the cold, and 0.41 eV at 300 K. The two states' parabolas cross 4.7 eV up, which is the classical barrier to capture without light. Any error in HSE06's gap passes into these energies.", "At a charge of −1 the extra electrons spread widely from each of the search's usual starting structures that settled in PBEsol, whose conduction band lies too low. So four distorted starting structures were relaxed again at a k-point where that band lies 0.32 eV higher. None gave a settled structure with those electrons localised in the gap. A DX centre isn't ruled out.", "F₂ and O₂ are taken as no richer than at 1000 K and 1 bar, and all else is at 0 K. With the Fermi level less than 2.55 eV above the valence-band top its energy is below zero, so it would form until it had pushed the Fermi level back.", "The remaining notes are on the crystal's structure and ground state.", "Without spin–orbit coupling, a wide gap in r²SCAN of an oxide of Bi is typically within about 10% of the measured edge of absorption."]}, "run_times": {"this_property": ["Our DFT code, r²SCAN single point (28 atoms, 36 k-points): 16 s on 4 vCPUs (Intel Xeon 6975P-C).", "Our DFT code, HSE06 single point (28 atoms, 36 k-points): 2.2 min on 16 vCPUs (AMD EPYC).", "Our DFT code, HSE06 single point with band energies (28 atoms, 36 k-points, bands at 1 k-point): 3.3 min on 16 vCPUs (AMD EPYC).", "Our DFT code, r²SCAN single point with band energies (28 atoms, 72 k-points, bands at 4 k-points): 15 s on 16 vCPUs (AMD EPYC).", "Our DFT code, r²SCAN DFPT Γ-point phonons, permittivity and Born charges with their ground state (28 atoms, 48 k-points, further k-points of its own for the field's response): 3.0 min on 16 vCPUs (AMD EPYC).", "pydefect, finite-size charge corrections, 17 runs: 2 to 5 s each on 4 vCPUs (AMD EPYC), summing to 48 s.", "Our DFT code, r²SCAN single point, 4 runs (112 atoms, 1 k-point): from 87 s (charged cell) to 3.0 min (spin-polarised) on 4 vCPUs (Intel Xeon), summing to 7.5 min.", "Our DFT code, r²SCAN single point with band energies (28 atoms, 72 k-points, bands at 14 k-points): 2.4 min on 4 vCPUs (Intel Xeon).", "Its runs, timed or not, include those on the perfect crystal, and any on an element, but not those behind its hull of competing phases."]}}